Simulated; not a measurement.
{"formula": "GdTa7O19", "space_group": "P-6c2", "property": "band gap and magnetic moments under pressure", "method": {"name": "r²SCAN, from cells of slightly less and more volume with the shape and atoms relaxed, at 0 K", "program": "dft", "known_error": "In our tests of r²SCAN on nine mostly stiff crystals without moments, the gap's dE/d ln V was on average 1.0 eV from the measured one and its dE/dP 7 meV per GPa, though a soft crystal's error per GPa can be many times that, and those tests say nothing of a magnet's slopes."}, "notes": ["The slopes leave out spin–orbit coupling, which can change them.", "The remaining notes are on the crystal's structure and ground state.", "In a wide-gap oxide of Ti, V, Nb, Ta, Mo or W, the gap in r²SCAN is typically 0 to 15% below the measured edge of absorption, by our tests.", "With spin–orbit coupling a gap in r²SCAN is usually too narrow, so it needn't be nearer the real one than the gap without.", "r²SCAN can choose the wrong magnetic order, or give one to a crystal that really has none."], "caution": "Some of these results are doubtful; see the notes after them.", "structure": {"cell": {"a": 6.219, "c": 19.933}, "sites": [["Gd", "2a", 0, 0, 0], ["Ta", "2c", "1/3", "2/3", 0], ["Ta", "12l", 0.0268, 0.3338, 0.1559], ["O", "4g", 0, 0, 0.1315], ["O", "4h", "1/3", "2/3", 0.1669], ["O", "6k", 0.044, 0.2899, 0.25], ["O", "12l", 0.0969, 0.3809, 0.0563], ["O", "12l", 0.4205, 0.0871, 0.6534]], "relaxed_in": "r²SCAN", "starting_structure": "a calculated one from the Materials Project"}, "values": {"gap_slope_with_pressure_meV_per_GPa": null, "gap_slope_with_log_volume_eV": null, "least_direct_gap_slope_with_log_volume_eV": null, "log_moment_slope_with_log_volume": 0.03, "hydrostatic_bulk_modulus_GPa": 202}, "ground_state": {"method": "r²SCAN", "program": "dft", "energy_above_hull_meV_per_atom": 0, "band_gap_eV": 3.74, "band_gap_with_spin_orbit_eV": 3.59, "magnetic_order": "ferromagnetic", "kind_of_order_is_decided_in_this_method": false}, "notes_on_the_results": {"notes": ["With 2% less and more volume (steps of 0.02 in ln V), and the shape and atoms relaxed, in the same magnetic order, the pressure changes by +4.17 and −3.92 GPa, which is a bulk modulus of 202 GPa. Each 1% of volume changes a by 0.33% and c by 0.34%.", "The r²SCAN gap changes by +22 meV when squeezed and by −38 meV when stretched. Those make no single slope. The squeezed side alone gives a dE/d ln V of −1.11 eV and the stretched side −1.88, and neither counts as a result.", "The least direct gap changes by +22 meV when squeezed and by −32 meV when stretched. Those make no single slope. The squeezed side alone gives a dE/d ln V of −1.11 eV and the stretched side −1.60, and neither counts as a result.", "The integral of the spin density's size, which is 0.26 μB per atom, changes by −0.06% when squeezed and by +0.06% when stretched, so d ln m/d ln V is 0.03. The net moment doesn't change.", "The remaining notes are on the crystal's structure and ground state.", "The magnetic order is undecided, since the lowest states are too close to rank with confidence.", "The ground state's band edges weren't searched for again with spin–orbit coupling, so its gap with that may be too wide."]}, "run_times": {"this_property": ["r²SCAN relaxation in a fixed cell, 7 runs (54 atoms, 72 k-points, spin-polarised): from 2.1 min (3 steps) to 5.2 min (6 steps) on 16 vCPUs (AMD EPYC), summing to 21 min.", "r²SCAN single point with band energies, 3 runs (54 atoms, 72 k-points, spin-polarised): from 74 s to 86 s (both of those: bands at 21 k-points) on 16 vCPUs (AMD EPYC), summing to 4.0 min.", "Together these used 6.6 vCPU-hours."]}}